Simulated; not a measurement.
{"material": "amorphous Y₁O₀.₉₁N₀.₃₉ on InP", "family": "amorphous insulators on silicon, germanium and other cubic channels", "design": {"channel": "InP", "host": "Y", "guest": null, "share": 0.4, "nitrogen": 0.3}, "what": "one periodic stack of partly crystallised Y₁O₀.₉₁N₀.₃₉ and InP(001), with two interfaces", "formula": "In48Y61N27O63P40", "method": "A stack is periodic, with two abrupt interfaces on InP(001), and has no native oxide, interlayer, hydrogen or fixed charge. Both of the channel's faces end in In. The insulator has just enough extra anions to take the electrons of the faces' cut bonds. The insulator was melted and quenched between the faces by the learned potential PET-MAD, with every mass set to 25 u, under restraints that keep the channel whole, its back bonds free of anions, the anions apart and the film unpolarised. Then r²SCAN relaxed it for up to about eight steps at one k-point, with the channel's inner planes held, and lined up the two sides by the potentials at their atoms. The insulator's edges are medians over 6 cells of the glass alone, which PET-MAD quenched and r²SCAN relaxed. They are from PBE0 with 1/ε∞ of exact exchange, in one snapshot of PET-MAD's zero-point and 300 K vibrations. The channel's edges are HSE06's at r²SCAN's lattice, with the valence edge raised as spin–orbit coupling raises r²SCAN's. The code is our DFT code, but for the channel's lattice and spin–orbit shift and the glass's ε∞, which are VASP's.", "check_against_measurements": {"summary": "This method failed its check, against internal photoemission from one group on 12 channels and photoemission from seven groups on silicon. Between channels, a change in the insulator's conduction edge over the channel's valence edge was 0.68 eV off (root mean square), where 0.5 was allowed and predicting no change gives 0.70. A change of insulator was 0.69 eV off for electrons, against 0.64, and 0.87 for holes, against 0.92. Without silica, both were about twice as far off as predicting no change. Against internal photoemission, the conduction edges of insulators other than silica lay 0.5 eV too low on silicon, on average, and 0.5 eV too high on germanium. Barriers for holes were 0.7 eV too high on average, and Al₂O₃'s and HfO₂'s on silicon 0.9 to 2.3 eV too high. Nine of the alloy channels weren't compared, SiGe among them. The channel's gap, which the barrier for electrons subtracts, is unchecked, as are the density, the permittivity and the bonds.", "properties": {}}, "caveats": ["The potential feels no long-range field, and it sets where the ions near the interface end up, and so the interface's dipole. Melting eight pairs again in r²SCAN moved their mean barriers by up to 0.7 eV, and the standard errors leave that out.", "A stack has a gap if r²SCAN gives it over 0.3 eV at its one k-point. The others are averaged in, and the mean is unsound if they are the majority.", "By our own rule, a cell is partly crystallised if its cations' strongest Bragg peak is over half a perfect crystal's. Glassy ones have 0.15 to 0.4 of it, and some lie between.", "The hybrid's gaps of these glasses can miss those of real films by about 2 eV either way. Silica's is 9.9 eV against a measured 8.9 (Afanas'ev and Stesmans, 2000)."], "caution": "Some of these results are doubtful; see the notes after them.", "this_stack": {"electron_barrier_ev": 1.731, "hole_barrier_ev": 0.38, "r2scan_gap_at_one_k_point_ev": 0.958}, "mean_of_all_stacks": {"electron_barrier_ev": 1.646, "hole_barrier_ev": 0.465, "percent_with_a_gap": 80.0}, "partly_crystallised": true, "strongest_bragg_peak_of_the_cations": 0.678, "mean_atom_of_the_channel_faces": {"bonds_to_insulator_anions": 2.062, "bonds_to_insulator_cations": 0.0, "bonds_along_the_face": 0.0, "share_with_under_four_bonds": 0.125}, "largest_force_left_ev_angstrom": 0.072, "quench_ps": 13.8, "structure_from_learned_potential": {"lattice_angstrom": [[11.81, 0.0, 0.0], [0.0, 11.81, 0.0], [0.0, 0.0, 33.53]], "sites_fractional": [["In", 0.0424, 0.0504, 0.429], ["In", 0.2545, 0.2676, 0.4387], ["In", 0.0329, 0.5328, 0.436], ["In", 0.2643, 0.7579, 0.4389], ["In", 0.5068, 0.0033, 0.4389], ["In", 0.7226, 0.2317, 0.45], ["In", 0.5231, 0.4872, 0.4511], ["In", 0.7427, 0.7522, 0.4467], ["P", 0.1315, 0.3856, 0.3935], ["P", 0.3782, 0.1326, 0.3971], ["P", 0.1304, 0.8809, 0.3962], ["P", 0.3918, 0.6185, 0.401], ["P", 0.637, 0.3741, 0.3994], ["P", 0.8694, 0.1351, 0.3993], ["P", 0.6323, 0.8767, 0.3962], ["P", 0.8741, 0.6343, 0.3981], ["In", 0.0014, 0.2563, 0.3522], ["In", 0.257, 0.006, 0.3514], ["In", 0.0006, 0.754, 0.3522], ["In", 0.2623, 0.5095, 0.3522], ["In", 0.5053, 0.2556, 0.3529], ["In", 0.7539, 0.0026, 0.3523], ["In", 0.5032, 0.7498, 0.3537], ["In", 0.755, 0.5045, 0.353], ["P", 0.125, 0.125, 0.3082], ["P", 0.375, 0.375, 0.3082], ["P", 0.125, 0.625, 0.3082], ["P", 0.375, 0.875, 0.3082], ["P", 0.625, 0.125, 0.3082], ["P", 0.875, 0.375, 0.3082], ["P", 0.625, 0.625, 0.3082], ["P", 0.875, 0.875, 0.3082], ["In", 0.0, 0.0, 0.2642], ["In", 0.25, 0.25, 0.2642], ["In", 0.0, 0.5, 0.2642], ["In", 0.25, 0.75, 0.2642], ["In", 0.5, 0.0, 0.2642], ["In", 0.75, 0.25, 0.2642], ["In", 0.5, 0.5, 0.2642], ["In", 0.75, 0.75, 0.2642], ["P", 0.125, 0.375, 0.2201], ["P", 0.375, 0.125, 0.2201], ["P", 0.125, 0.875, 0.2201], ["P", 0.375, 0.625, 0.2201], ["P", 0.625, 0.375, 0.2201], ["P", 0.875, 0.125, 0.2201], ["P", 0.625, 0.875, 0.2201], ["P", 0.875, 0.625, 0.2201], ["In", 0.0, 0.25, 0.1761], ["In", 0.25, 0.0, 0.1761], ["In", 0.0, 0.75, 0.1761], ["In", 0.25, 0.5, 0.1761], ["In", 0.5, 0.25, 0.1761], ["In", 0.75, 0.0, 0.1761], ["In", 0.5, 0.75, 0.1761], ["In", 0.75, 0.5, 0.1761], ["P", 0.125, 0.125, 0.1321], ["P", 0.375, 0.375, 0.1321], ["P", 0.125, 0.625, 0.1321], ["P", 0.375, 0.875, 0.1321], ["P", 0.625, 0.125, 0.1321], ["P", 0.875, 0.375, 0.1321], ["P", 0.625, 0.625, 0.1321], ["P", 0.875, 0.875, 0.1321], ["In", 0.0025, 0.9987, 0.0897], ["In", 0.2473, 0.2565, 0.0869], ["In", 0.0074, 0.497, 0.0869], ["In", 0.2533, 0.7487, 0.0871], ["In", 0.4991, 0.0019, 0.0869], ["In", 0.7478, 0.2506, 0.0886], ["In", 0.4979, 0.5028, 0.0866], ["In", 0.7436, 0.7551, 0.0873], ["P", 0.1439, 0.3917, 0.0382], ["P", 0.3677, 0.1249, 0.0435], ["P", 0.1268, 0.8784, 0.0452], ["P", 0.3819, 0.6303, 0.0386], ["P", 0.6203, 0.3734, 0.0387], ["P", 0.8909, 0.1378, 0.0473], ["P", 0.6277, 0.8855, 0.0384], ["P", 0.8711, 0.6251, 0.0449], ["In", 0.0242, 0.2502, 0.9991], ["In", 0.2368, 0.0075, 0.9969], ["In", 0.0065, 0.7469, 0.0035], ["In", 0.2349, 0.5506, 0.9863], ["In", 0.4881, 0.2404, 0.9974], ["In", 0.7833, 0.0039, 0.0041], ["In", 0.4811, 0.7789, 0.9927], ["In", 0.801, 0.454, 0.0082], ["Y", 0.7714, 0.2169, 0.8198], ["O", 0.9165, 0.1487, 0.8814], ["O", 0.1669, 0.4075, 0.7214], ["Y", 0.7818, 0.4422, 0.7654], ["Y", 0.0196, 0.4891, 0.6935], ["O", 0.8552, 0.6921, 0.4955], ["Y", 0.7474, 0.0146, 0.8754], ["Y", 0.7812, 0.7998, 0.5506], ["N", 0.6954, 0.9717, 0.5738], ["Y", 0.0193, 0.2256, 0.6332], ["O", 0.3459, 0.1955, 0.622], ["Y", 0.0622, 0.5597, 0.6033], ["N", 0.9411, 0.7632, 0.8136], ["N", 0.137, 0.1467, 0.4694], ["Y", 0.266, 0.5175, 0.7615], ["Y", 0.7376, 0.3056, 0.5589], ["O", 0.1583, 0.3779, 0.5247], ["N", 0.5894, 0.9208, 0.8813], ["Y", 0.2792, 0.7823, 0.5743], ["O", 0.3713, 0.1164, 0.8955], ["O", 0.359, 0.1269, 0.5338], ["O", 0.1061, 0.8975, 0.9013], ["N", 0.3322, 0.5867, 0.93], ["Y", 0.4739, 0.9975, 0.9273], ["N", 0.7293, 0.7915, 0.7498], ["Y", 0.0002, 0.5076, 0.9267], ["N", 0.3531, 0.891, 0.9665], ["N", 0.1241, 0.1268, 0.9628], ["Y", 0.2894, 0.023, 0.6476], ["Y", 0.2541, 0.5047, 0.8714], ["Y", 0.7517, 0.5164, 0.8804], ["N", 0.857, 0.6384, 0.9135], ["N", 0.9181, 0.3052, 0.7914], ["N", 0.5773, 0.6972, 0.9455], ["Y", 0.2309, 0.9869, 0.8603], ["Y", 0.5555, 0.0456, 0.6883], ["O", 0.7376, 0.0025, 0.6883], ["Y", 0.7689, 0.0654, 0.6273], ["Y", 0.5286, 0.5163, 0.5548], ["N", 0.2249, 0.9057, 0.7002], ["O", 0.9163, 0.9192, 0.5298], ["Y", 0.2395, 0.236, 0.9219], ["Y", 0.254, 0.5257, 0.5082], ["Y", 0.7776, 0.5683, 0.6016], ["Y", 0.0472, 0.9912, 0.571], ["Y", 0.2406, 0.2811, 0.5747], ["Y", 0.7612, 0.7727, 0.9409], ["O", 0.6434, 0.3436, 0.8014], ["N", 0.226, 0.9277, 0.7984], ["N", 0.851, 0.5216, 0.6577], ["O", 0.6241, 0.6325, 0.4715], ["O", 0.6586, 0.3748, 0.7171], ["O", 0.4173, 0.1605, 0.7091], ["Y", 0.7469, 0.716, 0.8078], ["O", 0.9374, 0.3023, 0.6893], ["O", 0.561, 0.1468, 0.9518], ["Y", 0.2458, 0.7691, 0.928], ["O", 0.9468, 0.8241, 0.7111], ["Y", 0.8025, 0.2579, 0.9241], ["Y", 0.5002, 0.2982, 0.623], ["O", 0.9161, 0.5647, 0.7426], ["Y", 0.7901, 0.5142, 0.4931], ["Y", 0.5185, 0.499, 0.8114], ["Y", 0.5285, 0.2624, 0.7522], ["O", 0.638, 0.6808, 0.5742], ["O", 0.4434, 0.1448, 0.7978], ["O", 0.1681, 0.4146, 0.8166], ["Y", 0.0273, 0.2988, 0.8502], ["O", 0.191, 0.9222, 0.6061], ["Y", 0.7487, 0.0309, 0.5133], ["N", 0.3825, 0.8842, 0.4669], ["O", 0.3544, 0.5826, 0.8221], ["O", 0.4042, 0.6298, 0.525], ["O", 0.3971, 0.3678, 0.8603], ["Y", 0.5358, 0.7827, 0.6234], ["Y", 0.2609, 0.7205, 0.6824], ["Y", 0.5264, 0.5268, 0.7028], ["O", 0.5787, 0.2066, 0.5656], ["O", 0.8575, 0.8863, 0.899], ["N", 0.6177, 0.4099, 0.5071], ["O", 0.6288, 0.4111, 0.9185], ["O", 0.4295, 0.3952, 0.6729], ["N", 0.6012, 0.1199, 0.4766], ["Y", 0.0185, 0.2726, 0.506], ["N", 0.4801, 0.9621, 0.6376], ["Y", 0.3196, 0.762, 0.8052], ["Y", 0.5062, 0.7761, 0.5028], ["N", 0.7195, 0.0393, 0.8051], ["Y", 0.2978, 0.0295, 0.7471], ["Y", 0.9827, 0.7617, 0.8778], ["N", 0.994, 0.0308, 0.7448], ["Y", 0.4975, 0.5209, 0.9508], ["O", 0.2194, 0.1994, 0.7585], ["N", 0.3884, 0.6411, 0.7292], ["O", 0.6795, 0.1973, 0.8778], ["Y", 0.0341, 0.7382, 0.517], ["Y", 0.5396, 0.9837, 0.8093], ["Y", 0.2647, 0.0102, 0.4974], ["O", 0.4919, 0.9499, 0.7434], ["O", 0.8091, 0.0815, 0.9486], ["O", 0.1626, 0.6408, 0.5552], ["O", 0.6141, 0.6133, 0.8521], ["N", 0.1008, 0.6512, 0.9625], ["O", 0.403, 0.3827, 0.564], ["O", 0.8911, 0.8715, 0.9796], ["O", 0.6321, 0.1941, 0.6532], ["O", 0.937, 0.4186, 0.4721], ["O", 0.4444, 0.8594, 0.5574], ["Y", 0.8126, 0.9632, 0.7466], ["Y", 0.2772, 0.2825, 0.6911], ["O", 0.16, 0.8824, 0.5266], ["O", 0.4003, 0.3301, 0.9513], ["Y", 0.5056, 0.0313, 0.5758], ["O", 0.4107, 0.3889, 0.7678], ["O", 0.8289, 0.2078, 0.5082], ["O", 0.8331, 0.2402, 0.611], ["O", 0.9539, 0.0313, 0.6265], ["O", 0.838, 0.4614, 0.5525], ["N", 0.3325, 0.8229, 0.8716], ["Y", 0.0355, 0.2145, 0.7421], ["N", 0.1431, 0.6425, 0.4694], ["Y", 0.8232, 0.6938, 0.7038], ["Y", 0.5454, 0.7678, 0.7396], ["O", 0.1355, 0.3817, 0.9058], ["O", 0.6125, 0.6885, 0.676], ["Y", 0.9801, 0.0175, 0.9292], ["O", 0.1569, 0.672, 0.7748], ["O", 0.6238, 0.5736, 0.7628], ["O", 0.681, 0.8578, 0.4958], ["O", 0.3689, 0.3809, 0.4716], ["O", 0.8877, 0.3869, 0.8847], ["O", 0.0795, 0.172, 0.5641], ["O", 0.5111, 0.7915, 0.8063], ["O", 0.1779, 0.1811, 0.8582], ["N", 0.1132, 0.6221, 0.6594], ["O", 0.3685, 0.7173, 0.6267], ["Y", 0.0458, 0.9675, 0.6836], ["Y", 0.5157, 0.2672, 0.8977], ["Y", 0.5087, 0.7511, 0.8776], ["Y", 0.0093, 0.583, 0.8045], ["Y", 0.7688, 0.3439, 0.6644], ["O", 0.9181, 0.6891, 0.5772], ["O", 0.8218, 0.5462, 0.8189], ["O", 0.641, 0.4279, 0.6047], ["N", 0.1469, 0.1451, 0.6743], ["Y", 0.298, 0.2632, 0.8134], ["N", 0.9055, 0.3674, 0.97], ["Y", 0.4833, 0.2584, 0.511], ["O", 0.1237, 0.3751, 0.6172], ["O", 0.0821, 0.5995, 0.8693], ["Y", 0.0639, 0.8501, 0.7689]]}, "structure_after_r2scan": {"lattice_angstrom": [[11.81, 0.0, 0.0], [0.0, 11.81, 0.0], [0.0, 0.0, 33.53]], "sites_fractional": [["In", 0.0315, 0.0476, 0.4278], ["In", 0.242, 0.2593, 0.4383], ["In", 0.0195, 0.5256, 0.4374], ["In", 0.2569, 0.7488, 0.4396], ["In", 0.4963, 0.9914, 0.4418], ["In", 0.6835, 0.2442, 0.46], ["In", 0.5031, 0.4783, 0.4513], ["In", 0.7274, 0.7423, 0.4465], ["P", 0.1219, 0.3817, 0.3938], ["P", 0.3727, 0.1269, 0.398], ["P", 0.1248, 0.8766, 0.3968], ["P", 0.3846, 0.614, 0.4003], ["P", 0.6262, 0.3705, 0.4], ["P", 0.8569, 0.1382, 0.402], ["P", 0.6262, 0.8749, 0.3963], ["P", 0.8669, 0.6315, 0.3982], ["In", 0.9931, 0.2491, 0.3533], ["In", 0.2526, 0.0018, 0.3521], ["In", 0.9962, 0.7503, 0.3527], ["In", 0.256, 0.5038, 0.3527], ["In", 0.5004, 0.2498, 0.3535], ["In", 0.7532, 0.0021, 0.3536], ["In", 0.4995, 0.7466, 0.354], ["In", 0.7499, 0.4989, 0.3538], ["P", 0.125, 0.125, 0.3082], ["P", 0.375, 0.375, 0.3082], ["P", 0.125, 0.625, 0.3082], ["P", 0.375, 0.875, 0.3082], ["P", 0.625, 0.125, 0.3082], ["P", 0.875, 0.375, 0.3082], ["P", 0.625, 0.625, 0.3082], ["P", 0.875, 0.875, 0.3082], ["In", 0.0, 0.0, 0.2642], ["In", 0.25, 0.25, 0.2642], ["In", 0.0, 0.5, 0.2642], ["In", 0.25, 0.75, 0.2642], ["In", 0.5, 0.0, 0.2642], ["In", 0.75, 0.25, 0.2642], ["In", 0.5, 0.5, 0.2642], ["In", 0.75, 0.75, 0.2642], ["P", 0.125, 0.375, 0.2201], ["P", 0.375, 0.125, 0.2201], ["P", 0.125, 0.875, 0.2201], ["P", 0.375, 0.625, 0.2201], ["P", 0.625, 0.375, 0.2201], ["P", 0.875, 0.125, 0.2201], ["P", 0.625, 0.875, 0.2201], ["P", 0.875, 0.625, 0.2201], ["In", 0.0, 0.25, 0.1761], ["In", 0.25, 0.0, 0.1761], ["In", 0.0, 0.75, 0.1761], ["In", 0.25, 0.5, 0.1761], ["In", 0.5, 0.25, 0.1761], ["In", 0.75, 0.0, 0.1761], ["In", 0.5, 0.75, 0.1761], ["In", 0.75, 0.5, 0.1761], ["P", 0.125, 0.125, 0.1321], ["P", 0.375, 0.375, 0.1321], ["P", 0.125, 0.625, 0.1321], ["P", 0.375, 0.875, 0.1321], ["P", 0.625, 0.125, 0.1321], ["P", 0.875, 0.375, 0.1321], ["P", 0.625, 0.625, 0.1321], ["P", 0.875, 0.875, 0.1321], ["In", 0.0032, 0.9973, 0.0896], ["In", 0.248, 0.2556, 0.0866], ["In", 0.008, 0.495, 0.0865], ["In", 0.2528, 0.7478, 0.0866], ["In", 0.5007, 0.9988, 0.0868], ["In", 0.7489, 0.2487, 0.0879], ["In", 0.4991, 0.5, 0.0861], ["In", 0.7447, 0.7524, 0.0868], ["P", 0.1414, 0.3864, 0.0378], ["P", 0.3634, 0.117, 0.0447], ["P", 0.1208, 0.8713, 0.0448], ["P", 0.3759, 0.6231, 0.0397], ["P", 0.6169, 0.3664, 0.038], ["P", 0.8902, 0.1331, 0.0472], ["P", 0.625, 0.8791, 0.0387], ["P", 0.8684, 0.617, 0.0454], ["In", 0.0228, 0.2424, 0.998], ["In", 0.235, 0.9987, 0.9975], ["In", 0.9989, 0.7381, 0.0024], ["In", 0.2309, 0.5424, 0.9858], ["In", 0.4859, 0.2265, 0.9978], ["In", 0.7821, 0.9952, 0.005], ["In", 0.4809, 0.7627, 0.9934], ["In", 0.7976, 0.4478, 0.0066], ["Y", 0.7515, 0.195, 0.8167], ["O", 0.9129, 0.1365, 0.8829], ["O", 0.1667, 0.4032, 0.7221], ["Y", 0.7778, 0.4246, 0.7665], ["Y", 0.0182, 0.4648, 0.6917], ["O", 0.8419, 0.6841, 0.4967], ["Y", 0.7442, 0.9968, 0.8745], ["Y", 0.7624, 0.7892, 0.5507], ["N", 0.6832, 0.9645, 0.5719], ["Y", 0.9971, 0.2118, 0.6351], ["O", 0.315, 0.2037, 0.6266], ["Y", 0.0163, 0.5642, 0.6075], ["N", 0.9351, 0.7492, 0.8143], ["N", 0.1267, 0.1403, 0.4699], ["Y", 0.2649, 0.511, 0.7619], ["Y", 0.7165, 0.2956, 0.5619], ["O", 0.138, 0.3691, 0.5262], ["N", 0.6107, 0.8827, 0.8953], ["Y", 0.248, 0.7788, 0.5776], ["O", 0.3712, 0.1002, 0.8949], ["O", 0.345, 0.105, 0.5353], ["O", 0.1068, 0.8857, 0.9032], ["N", 0.3295, 0.5753, 0.9305], ["Y", 0.4703, 0.977, 0.9279], ["N", 0.7239, 0.758, 0.7483], ["Y", 0.9957, 0.4974, 0.9265], ["N", 0.351, 0.8788, 0.9685], ["N", 0.1238, 0.1173, 0.9628], ["Y", 0.2756, 0.0186, 0.6494], ["Y", 0.2468, 0.4893, 0.8718], ["Y", 0.748, 0.5041, 0.8814], ["N", 0.8515, 0.6314, 0.9125], ["N", 0.9028, 0.2837, 0.7925], ["N", 0.5769, 0.6715, 0.9487], ["Y", 0.2279, 0.981, 0.8629], ["Y", 0.5409, 0.0208, 0.6898], ["O", 0.7222, 0.9761, 0.6879], ["Y", 0.7492, 0.0509, 0.6288], ["Y", 0.5147, 0.4987, 0.5537], ["N", 0.2145, 0.8984, 0.7003], ["O", 0.9018, 0.9088, 0.5283], ["Y", 0.2373, 0.2265, 0.9211], ["Y", 0.2331, 0.5174, 0.5107], ["Y", 0.7318, 0.5712, 0.6114], ["Y", 0.0267, 0.9859, 0.5718], ["Y", 0.211, 0.2882, 0.5804], ["Y", 0.7488, 0.7708, 0.9381], ["O", 0.6305, 0.3221, 0.7972], ["N", 0.2192, 0.9157, 0.8018], ["N", 0.8486, 0.5063, 0.6547], ["O", 0.6133, 0.6184, 0.4716], ["O", 0.6544, 0.3732, 0.7166], ["O", 0.3944, 0.1304, 0.7058], ["Y", 0.7442, 0.7019, 0.8092], ["O", 0.9201, 0.286, 0.6916], ["O", 0.5538, 0.1295, 0.9526], ["Y", 0.2429, 0.7609, 0.9293], ["O", 0.9437, 0.8113, 0.7139], ["Y", 0.7966, 0.2459, 0.9234], ["Y", 0.4849, 0.2771, 0.6285], ["O", 0.9173, 0.5395, 0.7426], ["Y", 0.7728, 0.5085, 0.4955], ["Y", 0.511, 0.4747, 0.8138], ["Y", 0.5111, 0.2618, 0.7427], ["O", 0.6047, 0.6753, 0.5679], ["O", 0.4304, 0.1299, 0.7925], ["O", 0.1577, 0.4033, 0.8177], ["Y", 0.0158, 0.2815, 0.8502], ["O", 0.1672, 0.9203, 0.6084], ["Y", 0.739, 0.0201, 0.5117], ["N", 0.3727, 0.8718, 0.469], ["O", 0.3509, 0.5706, 0.8238], ["O", 0.3953, 0.604, 0.5196], ["O", 0.3884, 0.3495, 0.8621], ["Y", 0.5078, 0.7714, 0.6199], ["Y", 0.2428, 0.7113, 0.6845], ["Y", 0.5231, 0.5179, 0.7005], ["O", 0.554, 0.2001, 0.5703], ["O", 0.8638, 0.8812, 0.8984], ["N", 0.5997, 0.3858, 0.504], ["O", 0.6277, 0.3913, 0.9191], ["O", 0.4317, 0.3611, 0.6856], ["N", 0.5787, 0.1092, 0.4821], ["Y", 0.0035, 0.2618, 0.5063], ["N", 0.4666, 0.9572, 0.6349], ["Y", 0.3107, 0.7523, 0.8117], ["Y", 0.4945, 0.7583, 0.5062], ["N", 0.7072, 0.0113, 0.8048], ["Y", 0.2871, 0.0158, 0.749], ["Y", 0.9807, 0.7503, 0.8786], ["N", 0.9779, 0.014, 0.7461], ["Y", 0.493, 0.5, 0.9519], ["O", 0.2044, 0.1855, 0.7584], ["N", 0.3817, 0.6294, 0.7253], ["O", 0.6725, 0.1771, 0.8768], ["Y", 0.0195, 0.7353, 0.5146], ["Y", 0.5243, 0.9726, 0.8065], ["Y", 0.2497, 0.9979, 0.497], ["O", 0.4827, 0.9268, 0.7444], ["O", 0.808, 0.0752, 0.9505], ["O", 0.132, 0.6369, 0.5565], ["O", 0.6079, 0.5941, 0.853], ["N", 0.0962, 0.6431, 0.9622], ["O", 0.3785, 0.3766, 0.5636], ["O", 0.8829, 0.8618, 0.979], ["O", 0.617, 0.18, 0.661], ["O", 0.9258, 0.418, 0.4766], ["O", 0.4198, 0.8414, 0.5591], ["Y", 0.8011, 0.9356, 0.7458], ["Y", 0.2578, 0.2637, 0.6942], ["O", 0.1423, 0.8768, 0.5278], ["O", 0.398, 0.3151, 0.9518], ["Y", 0.494, 0.0161, 0.5724], ["O", 0.3956, 0.3732, 0.7716], ["O", 0.8097, 0.2039, 0.511], ["O", 0.8104, 0.2264, 0.6123], ["O", 0.9333, 0.0201, 0.6272], ["O", 0.7853, 0.4668, 0.5563], ["N", 0.3405, 0.8236, 0.876], ["Y", 0.0176, 0.1928, 0.7431], ["N", 0.1318, 0.6372, 0.4698], ["Y", 0.838, 0.672, 0.7041], ["Y", 0.535, 0.7429, 0.7462], ["O", 0.131, 0.3709, 0.9079], ["O", 0.6104, 0.6535, 0.6605], ["Y", 0.9756, 0.0078, 0.9295], ["O", 0.1541, 0.663, 0.7768], ["O", 0.5985, 0.5558, 0.7634], ["O", 0.6637, 0.8487, 0.4945], ["O", 0.3502, 0.3708, 0.4724], ["O", 0.8852, 0.3769, 0.8851], ["O", 0.059, 0.1681, 0.5661], ["O", 0.5045, 0.7804, 0.8096], ["O", 0.173, 0.1706, 0.8594], ["N", 0.0873, 0.6208, 0.6621], ["O", 0.3416, 0.7103, 0.6278], ["Y", 0.0341, 0.9541, 0.6836], ["Y", 0.5105, 0.2479, 0.8987], ["Y", 0.5079, 0.7291, 0.8816], ["Y", 0.0064, 0.5692, 0.8049], ["Y", 0.7581, 0.3341, 0.6654], ["O", 0.8771, 0.687, 0.5859], ["O", 0.8154, 0.5315, 0.8187], ["O", 0.6104, 0.4163, 0.6099], ["N", 0.1238, 0.134, 0.6755], ["Y", 0.2908, 0.2514, 0.8123], ["N", 0.9018, 0.3576, 0.9693], ["Y", 0.453, 0.2466, 0.5149], ["O", 0.0899, 0.3739, 0.6216], ["O", 0.0823, 0.5908, 0.8696], ["Y", 0.0569, 0.8402, 0.7709]]}, "definitions": "The barrier for holes is the channel's valence edge less the insulator's, and that for electrons is the insulator's conduction edge less the channel's. By our own rule, the glass's valence edge passes over one filled level for every 20 anions, which in oxides usually puts it 0.2 to 0.7 eV under the highest, and with nitrogen can put it further. Its conduction edge passes over up to as many empty levels that are spread over fewer than ten atoms.", "notes_on_the_results": {"caveats": ["Half or more of this design's stacks partly crystallised, so its mean barriers aren't those of a wholly amorphous insulator."]}, "run_times": ["r²SCAN and HSE06 on the channel's crystal in our DFT code (8 atoms): 28 s on 16 vCPUs (AMD EPYC).", "melt, quench and vibrations of the glass with PET-MAD, 6 runs (99 atoms): 997 to 1,136 s each on 4 vCPUs (Intel Xeon).", "r²SCAN relaxation of the glass in our DFT code, 6 runs (99 atoms): 90 to 743 s each on 16 vCPUs (AMD EPYC).", "levels of the glass in our DFT code, once with HSE06 and twice with dielectric-dependent PBE0, 6 runs (99 atoms): 201 to 365 s each on 16 vCPUs (AMD EPYC).", "melt and quench of the insulator on the channel with PET-MAD, 10 runs (239 atoms): 872 to 1,467 s each on 16 vCPUs (AMD EPYC).", "r²SCAN relaxation of the stack in our DFT code, 10 runs (239 atoms): 230 to 453 s each on 16 vCPUs (AMD EPYC)."]}